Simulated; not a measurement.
{"formula": "Cs4AtBr3", "space_group": "Cmmm", "property": "relaxed structure and formation energy", "method": {"name": "r²SCAN+rVV10", "program": "our DFT code", "known_error": "On compounds with a large volume per atom in our tests, it missed measured formation enthalpies by 0.06 eV per atom and volumes by 1.7% on average."}, "notes": ["A learned potential took the relaxation's first steps, and DFT finished it. No distortion of lower symmetry was looked for, except any that an order of spins or orbitals brings, so the crystal may be unstable against one.", "The values with spin–orbit coupling rest on a further run, with no atom moved. All the others leave it out. In our tests on six compounds, our DFT code and VASP differed by 0.01 eV per atom on average in the coupling's effect on the formation energy.", "The hull is built from a list of measured and predicted phases of these elements, in the same method. Most of those were relaxed by a learned potential and then loosely by DFT, which in a few left the potential's cell as it was.", "A label such as Cs1 counts that element's sites, in the structure's order.", "The formation energy is relative to bcc Cs, solid At₂ (a calculated form, as the solid has never been made) and solid Br₂.", "Our list of phases has no other structure of this formula, so none was compared.", "Nearly all the compounds of At from which the hull is built are copies of like elements' compounds, so a missing competing phase is likelier than usual.", "Spin–orbit coupling, left out unless a result names it, is strong in At. In our r²SCAN tests it raised four astatides' formation energies by 0.2 eV per At atom, lowered KAtF₄'s by as much, and narrowed the astatides' gaps by up to 0.9 eV.", "Astatine has no stable isotope, so this crystal is radioactive.", "The gap in r²SCAN+rVV10 is typically 20 to 30% too narrow, by our tests.", "With spin–orbit coupling a gap in r²SCAN+rVV10 is usually too narrow, so it needn't be nearer the real one than the gap without."], "values": {"formation_energy_eV_per_atom": -1.895, "energy_above_hull_meV_per_atom": 54, "band_gap_eV": 4.05, "gap_is_direct": true, "least_direct_gap_eV": 4.05, "density_g_per_cm3": 4.05, "volume_Å3_per_atom": 50.28, "magnetic_order": "none", "formation_energy_with_spin_orbit_eV_per_atom": -1.866, "band_gap_with_spin_orbit_eV": 3.38, "least_direct_gap_with_spin_orbit_eV": 3.38, "dimensions_of_bonding": 3, "is_polar": false, "nearest_neighbours_Å": {"Cs–Br": 3.57, "Cs–At": 3.81}, "neighbours": {"Cs1": "4 Br (2 at 3.57 and 2 at 3.70 Å) and 2 At at 3.81 Å [CsBr₄At₂ octahedron, angles 86 to 94°]", "Cs2": "5 Br (1 at 3.58 and 4 at 3.69 Å) and 1 At at 3.81 Å [CsBr₅At octahedron]", "At": "6 Cs at 3.81 Å", "Br1": "6 Cs (4 at 3.57 and 2 at 3.58 Å)", "Br2": "6 Cs (4 at 3.69 and 2 at 3.70 Å)"}, "lowest_mixture_of_other_formulas": [{"formula": "CsBr", "space_group": "Pm-3m", "share_of_atoms": 0.75, "formation_energy_eV_per_atom": -2.06, "structure_is_from": "the Materials Project"}, {"formula": "CsAt", "space_group": "Pm-3m", "share_of_atoms": 0.25, "formation_energy_eV_per_atom": -1.614, "structure_is_by_analogy": true}], "energy_above_that_mixture_meV_per_atom": 54}, "structure": {"cell": {"a": 10.431, "b": 14.766, "c": 5.223}, "sites": [["Cs", "4g", 0.2336, 0, 0], ["Cs", "4j", 0, 0.2422, 0.5], ["At", "2c", 0.5, 0, 0.5], ["Br", "2d", 0, 0, 0.5], ["Br", "4e", 0.25, 0.25, 0]], "relaxed_in": "r²SCAN+rVV10", "before_relaxation": {"source": "a guess, made by putting other elements into another crystal's structure, with its cell estimated from like compounds, by learned potentials and a fit to DFT's volumes", "space_group": "Cmmm", "cell": {"a": 10.597, "b": 14.927, "c": 5.253}, "sites": [["Cs", "4g", 0.2325, 0, 0], ["Cs", "4j", 0, 0.2418, 0.5], ["At", "2c", 0.5, 0, 0.5], ["Br", "2d", 0, 0, 0.5], ["Br", "4e", 0.25, 0.25, 0]]}}, "notes_on_the_results": {"notes": ["The relaxed crystal is itself among the listed phases, one built by analogy with a form of Cs₄IBr₃.", "No moments survive from a start with parallel spins.", "The band gap is direct, at Γ."]}, "run_times": {"relaxation_and_ground_state": ["The learned potential PET-MAD, first guess at the structure, which DFT may not use (8 atoms): 11 s on 4 vCPUs (Intel Xeon).", "Our DFT code, r²SCAN+rVV10 single point, 2 runs (8 atoms): 20 s (16 k-points) and 61 s (32 k-points, spin-polarised) on 4 vCPUs (Intel Xeon).", "Our DFT code, r²SCAN+rVV10 relaxation (8 atoms, 32 k-points, 11 steps): 3.4 min on 4 vCPUs (Intel Xeon).", "Our DFT code, r²SCAN+rVV10 relaxation (8 atoms, 96 k-points, 2 steps): 17 s on 16 vCPUs (Intel Xeon).", "Our DFT code, r²SCAN+rVV10 single point with band energies (8 atoms, 32 k-points, bands at 52 k-points): 14 s on 16 vCPUs (Intel Xeon).", "Our DFT code, r²SCAN+rVV10 single point with band energies (8 atoms, 32 k-points, bands at 15 k-points): 34 s on 4 vCPUs (Intel Xeon).", "Our DFT code, r²SCAN+rVV10+SOC single point with band energies, 2 runs (8 atoms, 16 k-points): 22 s (bands at 9 k-points) and 3.5 min (with a search for the band edges over many further k-points) on 16 vCPUs.", "Together these used 92 vCPU-minutes."]}}